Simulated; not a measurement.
{"formula": "Zn2Ta2O7", "space_group": "C2/m", "property": "infrared spectrum", "method": {"name": "r²SCAN, from the harmonic vibrations at Γ and the Born charges", "program": "dft", "known_error": "In our tests of r²SCAN on 200 measured infrared and Raman lines of 41 crystals, half of the frequencies were within 1.6% and nine in ten within 7%, soft ones worst, but no intensity was compared with a measurement."}, "notes": ["By symmetry, the optical modes are 8Ag + 7Bg, seen in Raman spectra alone; and 6Au + 9Bu, seen in infrared spectra alone.", "Only a few kinds of bond are examined in naming a mode's motion, so it may also stretch others.", "The lines are at their harmonic, transverse frequencies, and a negative one is imaginary. Stability away from Γ wasn't calculated. Intensities are areas, averaged over directions and for a mole of the formula as it's written. A relative one has the largest as 100, and is null where symmetry forbids the line. Brackets give the direction of the field that is absorbed. Only the main shares of the kinetic energy are given.", "The values leave out spin–orbit coupling.", "The remaining notes are on the crystal's structure and ground state.", "In a wide-gap oxide of Ti, V, Nb, Ta, Mo or W, the gap in r²SCAN is typically 0 to 15% below the measured edge of absorption, by our tests."], "caution": "Some of these results are doubtful; see the notes after them.", "values": {"infrared_active_lines": 15, "strongest_line_cm-1": null, "as_calculated_for_the_unstable_structure": {"strongest_line_cm-1": 761, "its_intensity_km_per_mol": 2288, "total_intensity_km_per_mol": 10017, "highest_polar_longitudinal_frequency_cm-1": 1003, "lines": [{"frequency_cm-1": -73, "symmetry": "Au (∥ b)", "relative_intensity": 0, "raman_active": false, "kinetic_energy": "O 91%"}, {"frequency_cm-1": -62, "symmetry": "Bg", "relative_intensity": null, "raman_active": true, "kinetic_energy": "Ta 38%, O 33%, Zn 29%"}, {"frequency_cm-1": 33, "symmetry": "Bu (⊥ b)", "relative_intensity": 36, "raman_active": false, "kinetic_energy": "Zn 63%, O 33%"}, {"frequency_cm-1": 66, "symmetry": "Bg", "relative_intensity": null, "raman_active": true, "kinetic_energy": "Zn 65%, O 22%"}, {"frequency_cm-1": 120, "symmetry": "Bu (⊥ b)", "relative_intensity": 15, "raman_active": false, "kinetic_energy": "Zn 38%, O 31%, Ta 31%"}, {"frequency_cm-1": 133, "symmetry": "Ag", "relative_intensity": null, "raman_active": true, "kinetic_energy": "Ta 55%, Zn 33%"}, {"frequency_cm-1": 151, "symmetry": "Bg", "relative_intensity": null, "raman_active": true, "kinetic_energy": "Zn 66%, O 33%"}, {"frequency_cm-1": 161, "symmetry": "Au (∥ b)", "relative_intensity": 9, "raman_active": false, "kinetic_energy": "O 53%, Zn 44%"}, {"frequency_cm-1": 177, "symmetry": "Bu (⊥ b)", "relative_intensity": 23, "raman_active": false, "kinetic_energy": "O 90%"}, {"frequency_cm-1": 196, "symmetry": "Ag", "relative_intensity": null, "raman_active": true, "kinetic_energy": "Ta 48%, Zn 35%, O 17%"}, {"frequency_cm-1": 211, "symmetry": "Bg", "relative_intensity": null, "raman_active": true, "kinetic_energy": "O 75%, Ta 22%"}, {"frequency_cm-1": 222, "symmetry": "Bu (⊥ b)", "relative_intensity": 0, "raman_active": false, "kinetic_energy": "O 81%"}, {"frequency_cm-1": 257, "symmetry": "Au (∥ b)", "relative_intensity": 0, "raman_active": false, "kinetic_energy": "O 57%, Zn 25%, Ta 18%"}, {"frequency_cm-1": 258, "symmetry": "Ag", "relative_intensity": null, "raman_active": true, "kinetic_energy": "Ta 71%, O 19%"}, {"frequency_cm-1": 301, "symmetry": "Ag", "relative_intensity": null, "raman_active": true, "kinetic_energy": "O 72%, Zn 15%"}, {"frequency_cm-1": 303, "symmetry": "Bg", "relative_intensity": null, "raman_active": true, "kinetic_energy": "O 57%, Zn 27%, Ta 16%"}, {"frequency_cm-1": 308, "symmetry": "Bu (⊥ b)", "relative_intensity": 18, "raman_active": false, "kinetic_energy": "O 52%, Zn 39%"}, {"frequency_cm-1": 315, "symmetry": "Ag", "relative_intensity": null, "raman_active": true, "kinetic_energy": "O 91%"}, {"frequency_cm-1": 325, "symmetry": "Au (∥ b)", "relative_intensity": 5, "raman_active": false, "kinetic_energy": "O 94%"}, {"frequency_cm-1": 358, "symmetry": "Bu (⊥ b)", "relative_intensity": 11, "raman_active": false, "kinetic_energy": "O 93%"}, {"frequency_cm-1": 410, "symmetry": "Bg", "relative_intensity": null, "raman_active": true, "kinetic_energy": "O 89%", "motion": "stretches Zn–O"}, {"frequency_cm-1": 442, "symmetry": "Ag", "relative_intensity": null, "raman_active": true, "kinetic_energy": "O 97%"}, {"frequency_cm-1": 453, "symmetry": "Au (∥ b)", "relative_intensity": 18, "raman_active": false, "kinetic_energy": "O 94%", "motion": "stretches Zn–O"}, {"frequency_cm-1": 583, "symmetry": "Bu (⊥ b)", "relative_intensity": 83, "raman_active": false, "kinetic_energy": "O 89%", "motion": "stretches Ta–O"}, {"frequency_cm-1": 674, "symmetry": "Ag", "relative_intensity": null, "raman_active": true, "kinetic_energy": "O 95%", "motion": "stretches Ta–O and Zn–O"}, {"frequency_cm-1": 746, "symmetry": "Bu (⊥ b)", "relative_intensity": 82, "raman_active": false, "kinetic_energy": "O 94%", "motion": "stretches Ta–O"}, {"frequency_cm-1": 761, "symmetry": "Au (∥ b)", "relative_intensity": 100, "raman_active": false, "kinetic_energy": "O 92%", "motion": "stretches Ta–O and Zn–O"}, {"frequency_cm-1": 808, "symmetry": "Bg", "relative_intensity": null, "raman_active": true, "kinetic_energy": "O 91%", "motion": "stretches Ta–O"}, {"frequency_cm-1": 899, "symmetry": "Ag", "relative_intensity": null, "raman_active": true, "kinetic_energy": "O 98%", "motion": "stretches Ta–O and Zn–O"}, {"frequency_cm-1": 941, "symmetry": "Bu (⊥ b)", "relative_intensity": 36, "raman_active": false, "kinetic_energy": "O 99%", "motion": "stretches Ta–O"}]}}, "structure": {"cell": {"a": 6.729, "b": 8.5, "c": 5.33, "beta": 104.14}, "sites": [["Zn", "4g", 0, 0.3145, 0], ["Ta", "4i", 0.2495, 0, 0.3977], ["O", "2c", 0, 0, 0.5], ["O", "4i", 0.4523, 0, 0.7273], ["O", "8j", 0.2127, 0.1817, 0.2075]], "relaxed_in": "r²SCAN", "starting_structure": "a calculated one from the Alexandria database"}, "ground_state": {"method": "r²SCAN", "program": "dft", "energy_above_hull_meV_per_atom": 101, "magnetic_order": "none"}, "notes_on_the_results": {"notes": ["The second strongest line, at 583 cm⁻¹, is 83% as strong as the strongest, so a small error could make them change places. No line or strength counts as a value, since the structure is unstable.", "The Born charges, as means over directions and each element's atoms, are 2.56 for Zn, 5.11 for Ta and −2.19 for O. A line's dipole needn't follow from the mean Born charges, since their principal values run from 4.19 to 6.29 for Ta and from −6.15 to −0.77 for O.", "An imaginary frequency means that in r²SCAN the crystal would distort along that vibration. Moving the atoms along the vibration at 73i cm⁻¹ would lower the space group to C2.", "The remaining notes are on the crystal's structure and ground state.", "Another structure of this formula, one built by analogy with a form of Zn₂V₂O₇, in space group C2/c, lies 24 meV per atom below the crystal."]}, "run_times": {"this_property": ["r²SCAN DFPT Γ-point phonons, permittivity and Born charges with their ground state (11 atoms, 75 k-points, further k-points of its own for the field's response): 21 s on 16 vCPUs (AMD EPYC)."]}}